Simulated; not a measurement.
{"formula": "Te4O9", "space_group": "R-3", "property": "point defect", "of": {"defect": "C on O's site", "site": ["O", "18f", 0.0303, 0.7713, 0.5461]}, "method": {"name": "HSE06 supercell at one k-point, with the atoms held where r²SCAN+rVV10 left them after a search in PBEsol, and corrected for its size", "program": "VASP 6.6.1, with our DFT code for the band gap and the permittivities, and pydefect 0.10.1 for the correction", "known_error": "Only two deep acceptors' levels were checked, which were 0.06 and 0.13 eV deeper than measured."}, "notes": ["Charges from +4 to −2 were calculated, in a supercell of 104 atoms whose images lie 11.8 Å apart. There, at one mean-value k-point, away from Γ, VASP relaxed 22 defect structures with PBEsol, and then, with r²SCAN+rVV10, the best at each charge that the defect held. A relaxation stops, often at its first step in the second functional, once it is predicted to gain under 4 meV more in the first or 8 meV in the second, and that gain is counted. One that runs out of steps may have up to 50 meV left. The size correction (after Kumagai and Oba) uses a static permittivity of 7 to 22 by axis. Of three sites it is on the one that is lowest at a charge of −2, by 0.35 and 0.42 eV in PBEsol. Its other charges were started only there, and on another site its levels may differ.", "VASP then ran HSE06 on seven of the defect's structures and on the perfect cell, with the atoms held. Those are the states that were stable in r²SCAN or might become so, and the hybrid hasn't tested any other charge. The valence-band top is the perfect cell's highest level, moved by r²SCAN's step from its k-point to the true top, and the gap of 3.6 eV is HSE06's by our DFT code. These values leave out spin–orbit coupling, which hardly changes the ground state's gap.", "Only the nearest neighbours are listed, so longer bonds may be left out.", "The remaining notes are on the crystal's structure and ground state.", "The gap in r²SCAN+rVV10 is typically 20 to 30% too narrow, by our tests."], "caution": "Some of these results are doubtful; see the notes after them.", "values": {"host_band_gap_eV": 3.57, "stable_charges": null, "transition_levels": [{"charges": "+4/+3", "above_valence_band_eV": 1.91, "below_conduction_band_eV": 1.67}, {"charges": "+3/+2", "above_valence_band_eV": 2.27, "below_conduction_band_eV": 1.31}, {"charges": "+2/+1", "above_valence_band_eV": 2.35, "below_conduction_band_eV": 1.22}, {"charges": "+1/0", "above_valence_band_eV": 2.61, "below_conduction_band_eV": 0.96}, {"charges": "0/-2", "above_valence_band_eV": null, "below_conduction_band_eV": null}]}, "structure": {"cell": {"a": 9.327, "c": 14.463}, "sites": [["Te", "6c", 0, 0, 0.1817], ["Te", "18f", 0.0214, 0.2847, 0.5808], ["O", "18f", 0.0187, 0.1736, 0.2593], ["O", "18f", 0.0303, 0.7713, 0.5461], ["O", "18f", 0.0328, 0.1795, 0.9004]], "relaxed_in": "r²SCAN+rVV10", "starting_structure": "a measured one from the Crystallography Open Database"}, "ground_state": {"method": "r²SCAN+rVV10", "program": "our DFT code", "energy_above_hull_meV_per_atom": 0, "magnetic_order": "none"}, "notes_on_the_results": {"notes": ["The study in r²SCAN has these doubts. At a charge of −2, but for the move of the conduction-band bottom to HSE06's, electrons are bound hardly more deeply than in the perfect crystal, if at all, and may lie on the host. So that charge isn't counted. Whether a charge more negative than 0 is stable isn't known, since that turns on an energy that this method can't give. The hybrid ran only on its structures, so a level beside a charge of −2 isn't settled here either.", "As the Fermi level rises through the gap, the defect's charge seems to go from +4 to +3, then +2, then +1, then 0, then −2. (+4/+3) lies 1.91 eV above the valence-band top and 1.67 eV below the conduction-band bottom. (+3/+2) lies 2.27 eV above the valence-band top and 1.31 eV below the conduction-band bottom. (+2/+1) lies 2.35 eV above the valence-band top and 1.22 eV below the conduction-band bottom. (+1/0) lies 2.61 eV above the valence-band top and 0.96 eV below the conduction-band bottom. (0/−2) isn't settled, and came out 2.96 eV above the valence-band top and 0.62 eV below the conduction-band bottom. It takes more than one electron at once (negative U), and there the charge −1 lies 0.29 eV higher.", "Counting from the valence-band top, the study from r²SCAN+rVV10's energies, in the same gap, has (+4/+3) at 1.94 eV; (+3/+2) at 2.19 eV; (+2/+1) at 2.33 eV; (+1/0) at 2.40 eV; (0/−2) at 2.94 eV. Not all of that study's levels are settled.", "At a charge of −2, it has 1 O at 1.20 Å and 1 Te at 2.24 Å, where O had 2 Te at 1.90 to 2.12 Å, and lies 0.6 Å off the site, and one O atom has moved 1.7 Å towards the defect's site. At a charge of 0, it has 1 O at 1.20 Å and 1 Te at 2.27 Å, where O had 2 Te at 1.90 to 2.12 Å, and lies 0.5 Å off the site, and one O atom has moved 1.7 Å towards the defect's site. At a charge of +1, with one unpaired electron and 82% of the atoms' spin on one Te and five O, it has 2 O at 1.25 Å, where O had 2 Te at 1.90 to 2.12 Å, and lies 1.0 Å off the site, and one O atom has moved 1.8 Å towards the defect's site. At a charge of +2, it has 2 O at 1.22 to 1.30 Å, where O had 2 Te at 1.90 to 2.12 Å, and lies 1.3 Å off the site, and one O atom has moved 2.1 Å towards the defect's site. At a charge of +3, with one unpaired electron and 75% of the atoms' spin on one Te and four O, it has 2 O at 1.25 to 1.29 Å, where O had 2 Te at 1.90 to 2.12 Å, and lies 1.4 Å off the site, and one O atom has moved 1.7 Å off its site.", "At a charge of +4, HSE06 leaves a force of 1.2 eV/Å, net of any in the perfect cell, on an atom, so that state might gain up to some tenths of an eV by relaxing.", "The charge +2 is stable by only 0.04 eV, which is within this method's error, so it may not be stable at all. HSE06 often makes so wide a gap too narrow, by a few tenths of an eV or, in the widest, by over 2 eV, so levels may lie further from one edge or both than is given, and one just inside the true gap may be missed."]}, "run_times": {"this_property": ["Our DFT code, r²SCAN single point (26 atoms, 32 k-points): 16 s on 4 vCPUs (Intel Xeon).", "Our DFT code, r²SCAN single point (26 atoms, 5×5×5 k-mesh): 8 s on 16 vCPUs (Intel Xeon).", "Our DFT code, r²SCAN single point with band energies, 3 runs (26 atoms, 32 k-points): from 12 s (bands at 15 k-points) to 16 s (bands at 48 k-points) on 16 vCPUs (AMD EPYC), summing to 43 s.", "Our DFT code, r²SCAN single point with band energies (26 atoms, 50 k-points, bands at 4 k-points): 10 s on 4 vCPUs (AMD EPYC).", "Our DFT code, HSE06 single point with band energies (26 atoms, 32 k-points, bands at 1 k-point): 55 s on 16 vCPUs (AMD EPYC).", "Our DFT code, r²SCAN DFPT Γ-point phonons, permittivity and Born charges with their ground state (26 atoms, 50 k-points, 72-point k-mesh for the field's response in a reduced basis): 12 min on 16 vCPUs (AMD EPYC).", "pydefect, finite-size charge corrections, 31 runs: 2 to 3 s each on 4 vCPUs, summing to 81 s.", "Its runs, timed or not, include those on the perfect crystal, and the semilocal search for the defect's structures."]}}